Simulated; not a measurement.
{"formula": "BaAl4Te7", "space_group": "Pmn2_1", "property": "relaxed structure and formation energy", "method": {"name": "r²SCAN+rVV10", "program": "dft"}, "notes": ["A learned potential took the relaxation's first steps, and DFT finished it. No distortion of lower symmetry was looked for, except any that an order of spins or orbitals brings, so the crystal may be unstable against one.", "The values with spin–orbit coupling rest on a further run, with no atom moved. All the others leave it out.", "The hull is built from a list of measured and predicted phases of these elements, in the same method. Most of those were relaxed by a learned potential and then loosely by DFT, which in a few left the potential's cell as it was.", "A label such as Al1 counts that element's sites, in the structure's order.", "The formation energy is relative to bcc Ba, fcc Al and trigonal Te.", "Our list of phases has no other structure of this formula, so none was compared.", "The gap in r²SCAN+rVV10 is typically 20 to 30% too narrow, by our tests.", "With spin–orbit coupling a gap in r²SCAN+rVV10 is usually too narrow, so it needn't be nearer the real one than the gap without."], "caution": "Some of these results are doubtful; see the notes after them.", "structure": {"cell": {"a": 16.753, "b": 7.065, "c": 6.76}, "sites": [["Ba", "2a", 0, 0.1359, 0], ["Al", "4b", 0.121, 0.6649, 0.329], ["Al", "4b", 0.2488, 0.1792, 0.3446], ["Te", "2a", 0, 0.8594, 0.4619], ["Te", "4b", 0.1124, 0.3164, 0.4495], ["Te", "4b", 0.1131, 0.6888, 0.9452], ["Te", "4b", 0.2417, 0.1822, 0.9497]], "relaxed_in": "r²SCAN+rVV10", "before_relaxation": {"source": "a calculated one from the Alexandria database", "space_group": "Pmn2_1", "cell": {"a": 17.023, "b": 7.172, "c": 6.924}, "sites": [["Ba", "2a", 0, 0.1236, 0], ["Al", "4b", 0.1212, 0.6629, 0.2975], ["Al", "4b", 0.249, 0.1752, 0.3141], ["Te", "2a", 0, 0.849, 0.437], ["Te", "4b", 0.1133, 0.3143, 0.4146], ["Te", "4b", 0.1137, 0.6962, 0.9195], ["Te", "4b", 0.2438, 0.1831, 0.9232]]}}, "values": {"formation_energy_eV_per_atom": -0.806, "energy_above_hull_meV_per_atom": 33, "cohesive_energy_eV_per_atom": 3.7, "band_gap_eV": 1.84, "gap_is_direct": false, "least_direct_gap_eV": 1.86, "density_g_per_cm3": 4.73, "volume_Å3_per_atom": 33.34, "magnetic_order": "none", "formation_energy_with_spin_orbit_eV_per_atom": -0.796, "band_gap_with_spin_orbit_eV": 1.68, "least_direct_gap_with_spin_orbit_eV": 1.68, "dimensions_of_bonding": 3, "is_polar": true, "nearest_neighbours_Å": {"Al–Te": 2.58, "Ba–Te": 3.68}, "neighbours": {"Ba": "12 Te at 3.68 to 4.36 Å [BaTe₁₂ anticuboctahedron]", "Al1 and Al2": "4 Te at 2.58 to 2.67 Å [AlTe₄ tetrahedron, angles 103 to 126°]", "Te1, Te2 and Te3": "2 Al at 2.58 to 2.61 Å (102 to 104° apart) and 2 Ba (1 at 3.68 to 3.80 and 1 at 4.13 to 4.36 Å)", "Te4": "3 Al (1 at 2.66 and 2 at 2.67 Å) and 1 Ba at 4.08 Å"}, "lowest_mixture_of_other_formulas": [{"formula": "BaAl2Te4", "space_group": "P4/nbm", "share_of_atoms": 0.583, "formation_energy_eV_per_atom": -1.061, "structure_is_from": "the Materials Project"}, {"formula": "Al2Te3", "space_group": "P2_1/c", "share_of_atoms": 0.417, "formation_energy_eV_per_atom": -0.526, "structure_is_from": "the Materials Project"}], "energy_above_that_mixture_meV_per_atom": 33}, "notes_on_the_results": {"notes": ["Through its 12 Te, Ba shares faces with 2 Ba, edges with 2 Ba and 8 Al, and corners with 10 Al. Through its 4 Te, Al1 shares edges with 2 Ba, and corners with 3 Ba and 5 Al (Al–Te–Al 102 to 106°). Through its 4 Te, Al2 shares edges with 2 Ba, and corners with 2 Ba and 6 Al (Al–Te–Al 103 to 106°).", "The relaxed crystal is itself among the listed phases, one built by analogy with a form of BaAl₄S₇.", "No moments survive from a start with parallel spins.", "The band gap is indirect, from a point near k = (0.33, 0, 0) to Γ. At their nearest, the two edges' k-points lie 0.13 Å⁻¹ apart. The least direct gap lies at Γ. Here k is in the reciprocal axes of the conventional cell.", "Its band edges weren't searched for again with spin–orbit coupling, so its gap with that may be too wide."], "on_the_method": {"known_error": "On compounds with a large volume per atom in our tests, it missed measured formation enthalpies by 0.06 eV per atom and volumes by 1.7% on average. Its competing phases and elements may have used any of our builds. Put on one zero, their energies agreed within 0.13 meV per atom in nine of ten, but about one magnetic run in fifty ended in another state."}}, "run_times": {"relaxation_and_ground_state": ["The learned potential PET-MAD, first guess at the structure, which DFT may not use (24 atoms): 17 s on 4 vCPUs (AMD EPYC).", "r²SCAN+rVV10 single point, 2 runs (24 atoms): 18 s (12 k-points, spin-polarised) and 21 s (60 k-points) on 16 vCPUs (AMD EPYC).", "r²SCAN+rVV10 single point (24 atoms, 8 k-points): 23 s on 4 vCPUs (Intel Xeon).", "r²SCAN+rVV10 relaxation (24 atoms, 12 k-points, 6 steps): 11 s on 16 vCPUs (AMD EPYC).", "r²SCAN+rVV10 single point with band energies, 3 runs (24 atoms, 18 k-points): from 17 s (bands at 8 k-points) to 18 s (bands at 22 k-points) on 16 vCPUs, summing to 53 s.", "r²SCAN+rVV10+SOC single point with band energies (24 atoms, 8 k-points, bands at 14 k-points): 39 s on 16 vCPUs (AMD EPYC).", "Together these used 41 vCPU-minutes."]}}